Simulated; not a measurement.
{"formula": "Rh4Zn2AlSn", "space_group": "P4/mmm", "property": "surface energy and work function", "of": {"face": "(0 0 1)", "termination": "half a plane of ZnSn, with 2 Rh at 1.57 Å beneath it as cut"}, "method": {"name": "r²SCAN on a slab", "program": "dft", "known_error": "In our r²SCAN tests, work functions were 0.2 eV too low on average and up to 0.7 (37 faces of 16 crystals), and five elements' mean surface energies within 21% of measurement; compounds' are untested."}, "notes": ["The surface stress is rough: in our test on one face of a metal, it went from 0.8 to 1.9 N/m with the mesh and the thickness.", "The cut leaves half of one plane on each side, and a face that ends in a whole plane can have very different values.", "The cut breaks 21.7 Rh–Sn (2.66 Å), 21.7 Rh–Zn (2.66 Å), 16.2 Zn–Sn (3.04 to 3.05 Å) and 5.4 Zn–Al (3.05 Å) bonds per nm², for the two new faces together.", "The slab is bare and stoichiometric. A learned potential (PET-OMat) chose its cut and starting positions, from which r²SCAN relaxed it. A reconstruction may have been missed, and no other thickness was tried.", "The values leave out spin–orbit coupling."], "structure": {"cell": {"a": 4.298, "c": 6.091}, "sites": [["Rh", "4i", 0, 0.5, 0.2583], ["Zn", "1a", 0, 0, 0], ["Zn", "1d", 0.5, 0.5, 0.5], ["Al", "1b", 0, 0, 0.5], ["Sn", "1c", 0.5, 0.5, 0]], "relaxed_in": "r²SCAN", "starting_structure": "a calculated one from the Open Quantum Materials Database", "slab": {"atoms": 48, "thickness_A": 18.3, "surface_cell": {"a": 6.08, "b": 6.08, "gamma": 90.0}}}, "values": {"surface_energy_J_per_m2": 2.06, "work_function_eV": 4.4, "tensile_surface_stress_averaged_over_directions_N_per_m": 2.7, "outer_atoms_move_out_from_slab_middle_A": {"Zn": -0.26, "Sn": -0.1}}, "ground_state": {"method": "r²SCAN", "program": "dft", "energy_above_hull_meV_per_atom": 6, "magnetic_order": "none"}, "run_times": {"this_property": ["The learned potential PET-OMat, first guess at the structure, which DFT may not use (8 atoms): 7 s on 4 vCPUs (Intel Xeon).", "The learned potential PET-OMat, screening and relaxations of candidate slabs, 4 runs (at most 112 atoms): from 16 s (1 face) to 1.9 min (13 faces) on 16 vCPUs (Intel Xeon), summing to 3.1 min.", "r²SCAN relaxation in a fixed cell, 5 runs (cell with vacuum): from 22 s (24 atoms, 45 k-points, 5 steps) to 85 s (48 atoms, 36 k-points, 5 steps) on 16 vCPUs, summing to 3.5 min.", "r²SCAN single point, 7 runs: from 9 s (16 atoms, 891 k-points) to 1.8 min (48 atoms, 81 k-points, cell with vacuum) on 16 vCPUs, summing to 6.4 min.", "r²SCAN single point, 2 runs (8 atoms): 31 s (1,872 k-points) and 53 s (1,976 k-points) on 4 vCPUs (Intel Xeon).", "Together these used 3.6 vCPU-hours.", "These runs were for 5 cuts of its faces together."]}}